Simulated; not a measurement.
{"formula": "ZnV2O6", "space_group": "C2/m", "property": "elastic stiffness", "method": {"name": "r²SCAN, from the stresses under strains of about 1% with the atoms relaxed, at 0 K", "program": "dft", "known_error": "In our tests of r²SCAN on semiconductors and insulators without moments, the bulk modulus was typically 6% from the measured one (167 crystals), and the shear modulus 4%, mostly too high (57)."}, "notes": ["The constants are the independent ones, in Voigt's notation, with x along a and y in the plane of a and b.", "The first three moduli are a polycrystal's, as Hill's means of Reuss's and Voigt's bounds, and they give the sound speeds and the Debye temperature. The hydrostatic bulk modulus is a single crystal's, in the limit of zero pressure. The minimum conductivity is Cahill's estimate of what vibrations alone would carry in the same solid fully disordered, at high temperature, and isn't the crystal's.", "An elastically stable crystal can still have unstable vibrations.", "The remaining notes are on the crystal's structure and ground state.", "A measured crystal that otherwise matches it is reported with a distortion to a lower symmetry, which the calculated one lacks.", "In our tests on thirteen oxides of pentavalent V, the gap in r²SCAN was from 13% narrower than the measured one to 30% wider, and more often wider."], "caution": "Some of these results are doubtful; see the notes after them.", "values": {"bulk_modulus_GPa": 60.7, "shear_modulus_GPa": 37.4, "young_modulus_GPa": 93.1, "poisson_ratio": 0.24, "elastically_stable": true, "elastic_constants_GPa": {"C11": 138, "C12": 83.3, "C13": 30.0, "C22": 231, "C23": 79.4, "C33": 86.8, "C44": 49.4, "C55": 45.5, "C66": 52.4, "C15": -20.3, "C25": -53.0, "C35": -49.9, "C46": -9.3}, "density_g_per_cm3": 4.36, "hydrostatic_bulk_modulus_GPa": 28.0, "bulk_modulus_bounds_GPa": [28.0, 93.4], "shear_modulus_bounds_GPa": [27.9, 47.0], "universal_anisotropy_index": 5.8, "bulk_over_shear_modulus": 1.62, "young_moduli_along_x_y_z_GPa": [108, 132, 29.4], "linear_compressibilities_along_x_y_z_per_TPa": [5.95, 0.08, 29.7], "longitudinal_sound_speed_km_per_s": 5.03, "transverse_sound_speed_km_per_s": 2.93, "mean_sound_speed_km_per_s": 3.25, "debye_temperature_K": 433, "minimum_lattice_thermal_conductivity_W_per_m_K": 1.2}, "measured": ["Measured: bulk modulus 129 GPa (monoclinic ambient phase, 300 K, high-pressure synchrotron powder XRD).", "Measured on ZnV2O6 (C2): density 4350 kg/m³.", "Measured on ZnV2O6 (C2): density 4.38 g/cm³ (single crystal, X-ray density)."], "structure": {"cell": {"a": 9.265, "b": 3.478, "c": 6.633, "beta": 110.35}, "sites": [["Zn", "2a", 0, 0, 0], ["V", "4i", 0.1958, 0, 0.6607], ["O", "4i", 0.0379, 0, 0.7276], ["O", "4i", 0.3059, 0, 0.4325], ["O", "4i", 0.3458, 0, 0.8888]], "relaxed_in": "r²SCAN", "starting_structure": "a measured one from the Crystallography Open Database"}, "ground_state": {"method": "r²SCAN", "program": "dft", "energy_above_hull_meV_per_atom": 4, "magnetic_order": "none"}, "notes_on_the_results": {"notes": ["The crystal is so anisotropic that its polycrystal's moduli are only a rough guide.", "The remaining notes are on the crystal's structure and ground state.", "The crystal's relaxation began in space group C2 with 9 atoms in the primitive cell, and ended within 0.03 Å of the higher symmetry of space group C2/m."]}, "run_times": {"this_property": ["r²SCAN relaxation in a fixed cell for the elastic constants, 9 runs (9 atoms, 200 k-points): from 9 s (1 step) to 36 s (6 steps) on 16 vCPUs, summing to 2.9 min."]}}